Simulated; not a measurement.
{"formula": "TlIn2GaCl6", "space_group": "R3", "property": "refractive index and optical absorption", "method": {"name": "r²SCAN+rVV10 by independent particles, moved to HSE06's gap, without excitons, local fields, phonons or spin–orbit coupling", "program": "dft", "known_error": "In our tests on 54 crystals with direct gaps over 1.2 eV, it missed the refractive index measured below the gap by 3% on average, while Abbe numbers were about a quarter too high, and absorption near the edge was often only half the measured."}, "notes": ["The onsets share the error of HSE06's gap. In our tests on 31 oxides and halides of Zn, Cd, Ga, In, Ge, Sn or Sb, HSE06's gap was nearly always narrower than the measured one, by 0.55 eV on average.", "In our tests on five halides of Tl or Pb, HSE06's gap with the coupling was 0.4 to 1.0 eV narrower than the measured one.", "Coordinates of k are in the reciprocal axes of the conventional cell.", "The remaining notes are on the crystal's structure and ground state.", "Without spin–orbit coupling, the gap in r²SCAN+rVV10 of a halide of Tl or Pb is typically about 10% too narrow."], "caution": "The crystal's structure or ground state is in some doubt; see the notes after the results.", "structure": {"cell": {"a": 7.643, "c": 17.302}, "sites": [["Tl", "3a", 0, 0, 0], ["In", "3a", 0, 0, 0.2366], ["In", "3a", 0, 0, 0.754], ["Ga", "3a", 0, 0, 0.5329], ["Cl", "9b", 0.0313, 0.6051, 0.9826], ["Cl", "9b", 0.0714, 0.399, 0.814]], "relaxed_in": "r²SCAN+rVV10", "starting_structure": "a calculated one from the Alexandria database"}, "values": {"refractive_index_at_long_wavelengths": 2.04, "electronic_permittivity": 4.16, "refractive_index_at_589_nm": 2.15, "refractive_index_at_589_nm_by_polarisation": {"across c": 2.16, "along c": 2.12}, "birefringence_at_long_wavelengths": 0.038, "birefringence_at_589_nm": 0.04, "abbe_number": 11, "onset_of_direct_absorption_at_1_per_μm_eV": 3.26, "onset_above_band_gap_eV": 0.25, "onset_of_direct_absorption_at_10_per_μm_eV": 3.27, "direct_absorption_at_589_nm_per_μm": 0, "efficiency_of_an_ideal_solar_cell_0.5_μm_thick_by_direct_absorption_percent": 2.3}, "ground_state": {"method": "r²SCAN+rVV10", "program": "dft", "energy_above_hull_meV_per_atom": 104, "magnetic_order": "none"}, "notes_on_the_results": {"notes": ["Every transition is moved up by 0.57 eV, which makes the least direct gap 3.26 eV, as in HSE06. The band gap in HSE06 is 3.01 eV, and without phonons nothing is absorbed between the two.", "The transition across r²SCAN+rVV10's least direct gap, at the zone-boundary point k = (0.5, 0, 0.5), is allowed: its Kane energy 2|p|²/m is 1.83 eV, as a mean over polarisations (2.5 across c and 0.48 along c).", "Up to 10 eV, the mean ε₂, smoothed by 0.1 eV, has peaks of 3.7 at 3.5 eV, 1.2 at 4.2 eV and 7.0 at 6.2 eV.", "Sunlight (AM1.5G) offers 1.8 mA/cm² above the band gap of 3.01 eV, of which a film 500 nm thick on a mirror, with no reflection at its front, absorbs 0.9 by direct transitions. With only the radiative loss of a perfect absorber with that gap, a film's efficiency would be 2.3%.", "The remaining notes are on the crystal's structure and ground state.", "The crystal's relaxation moved far from the starting structure."]}, "run_times": {"this_property": ["HSE06 single point with band energies (10 atoms, 50 k-points, bands at 3 k-points): 33 s on 16 vCPUs (Intel Xeon).", "r²SCAN+rVV10 single point with independent-particle optics (10 atoms, 4×4×4 k-mesh, 99 bands, k·p interpolation between the k-points): 21 s on 4 vCPUs (AMD EPYC).", "r²SCAN+rVV10 single point with independent-particle optics (10 atoms, 4×4×4 k-mesh, 1 k-point for the optics, 23 empty bands): 15 s on 4 vCPUs (AMD EPYC).", "Together these used 11 vCPU-minutes."]}}